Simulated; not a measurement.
{"formula": "SrPd5Te2", "space_group": "Immm", "property": "electric field gradients and quadrupole couplings", "method": {"name": "r²SCAN", "program": "our DFT code", "known_error": "In our tests on 74 crystals, 83 quadrupole couplings of various elements lay typically 10% from the measured ones, and within 25% four times in five, though small ones can be far off."}, "notes": ["The gradients are for atoms at rest. Vzz is the tensor's principal value of largest size. A coupling is the size of eQVzz/h, for the isotope's tabulated quadrupole moment Q (Stone, IAEA, INDC(NDS)-0833, 2021). A site's number counts its element's sites in the structure's order.", "Spin–orbit coupling is left out, which can move the gradients at and beside Te. In our tests it moved some heavy elements' by next to nothing, and Bi's in Bi₂Se₃ by over half."], "caution": "Some of these results are doubtful; see the notes after them.", "structure": {"cell": {"a": 4.348, "b": 7.342, "c": 10.325}, "sites": [["Sr", "2a", 0, 0, 0], ["Pd", "2d", 0.5, 0, 0.5], ["Pd", "8l", 0, 0.1861, 0.3637], ["Te", "4j", 0.5, 0, 0.2515]], "relaxed_in": "r²SCAN", "starting_structure": "a calculated one from the Alexandria database"}, "values": {"sites": {"Sr": {"Vzz_1e21_V_per_m2": 2.77, "asymmetry": 0.25, "isotope": "87Sr", "quadrupole_coupling_size_MHz": 20.4, "highest_NQR_line_MHz": 3.39}, "Pd1": {"Vzz_1e21_V_per_m2": -3.4, "asymmetry": 0.39, "Vzz_axis": "along a", "isotope": "105Pd", "quadrupole_coupling_size_MHz": 54.2, "highest_NQR_line_MHz": 15.8}, "Pd2": {"Vzz_1e21_V_per_m2": -2.65, "asymmetry": 0.66, "Vzz_axis": "at 20° to its shortest bond (to Te)", "isotope": "105Pd", "quadrupole_coupling_size_MHz": 42.2, "highest_NQR_line_MHz": 11.8}, "Te": {"Vzz_1e21_V_per_m2": -7.72, "asymmetry": 0.03}}}, "ground_state": {"method": "r²SCAN", "program": "our DFT code", "energy_above_hull_meV_per_atom": 123, "magnetic_order": "none"}, "notes_on_the_results": {"notes": ["By Löwdin's projections, Pd1's d orbitals hold 9.40 electrons, and dxy + dx²−y² − (dxz + dyz)/2 − dz² is −0.03, with z along the axis of Vzz; Pd2's d orbitals hold 9.43 electrons, and dxy + dx²−y² − (dxz + dyz)/2 − dz² is +0.05, with z along the axis of Vzz. These counts move charge from anions to cations, so they compare only between sites with like neighbours, and to about 0.03 electron. A positive imbalance makes Vzz more positive, but uneven p orbitals, which aren't counted, often outweigh it.", "The gradient at Pd1 and Pd2 is what is left of large parts that cancel. In our repeats of gradients over 0.3 × 10²¹ V/m² that passed our other checks, our DFT code's and VASP's sizes differed by over a quarter at 3 of 36 sites of Pd and 12 of 55 of Pt.", "At Sr and Te, a coarser mesh of k-points may change the gradient by up to a quarter, or by 0.04 × 10²¹ V/m² where it is small."]}, "run_times": {"this_property": ["Our DFT code, r²SCAN single point with electric field gradients, 2 runs (8 atoms): 11 s (1,215 k-points) and 18 s (2,400 k-points) on 16 vCPUs (AMD EPYC).", "Our DFT code, r²SCAN single point (8 atoms, 540 k-points): 26 s on 4 vCPUs (AMD EPYC).", "Together these used 9.5 vCPU-minutes."]}}